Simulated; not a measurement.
{"formula": "CdSiP2", "space_group": "I-42d", "property": "sound speeds, the Debye temperature, and rough estimates of the thermal conductivity", "method": {"name": "Christoffel's equation for sound, starting from the crystal as relaxed in revPBE", "program": "dft", "run_in": "revPBE", "by_quantity": ["Debye temperature, longitudinal speed of sound, transverse speed of sound: revPBE, from the elastic constants"], "in_general": "The elastic constants, from strained cells in the ground state's own method, give the speeds and the Debye temperature. Cahill's model gives the conductivity of a glass, and Slack's formula a rough one for the crystal, with no scattering calculated and the anharmonicity guessed from Poisson's ratio. In our test on 51 measured crystals, with r²SCAN's elastic constants, Slack's was typically off by a factor of 2.6, either way. The ground state's own program gives the stresses. Our own scripts fit the elastic constants to them, and apply the published formulas."}, "values": {"longitudinal_sound_speed_of_a_polycrystal_in_km/s": 5.66, "shear_sound_speed_of_a_polycrystal_in_km/s": 3.18, "Debye_mean_of_the_sound_speeds_in_km/s": 3.51, "highest_sound_speed_in_any_direction_in_km/s": 6.02, "lowest_sound_speed_in_any_direction_in_km/s": 2.49, "acoustic_impedance_of_a_polycrystal_in_MRayl": 21.5, "Debye_temperature_from_the_elastic_constants_in_K": 373, "least_lattice_thermal_conductivity_at_300_K_by_Cahill's_model_in_W/(m_K)": 0.77, "lattice_thermal_conductivity_at_300_K_by_Slack's_formula_in_W/(m_K)": 7.6}, "structure": {"cell": {"a": 5.768, "c": 10.623}, "sites": [["Cd", "4a", 0, 0, 0], ["Si", "4b", 0, 0, 0.5], ["P", "8d", 0.2969, 0.25, 0.125]], "relaxed_in": "revPBE", "starting_structure": "a calculated one from the Open Quantum Materials Database"}, "notes_on_the_results": {"notes": ["Sound, from the elastic constants by the DFT code's revPBE: in a polycrystal 5.66 km/s lengthwise and 3.18 in shear, from a bulk modulus of 70.3 GPa, a shear modulus of 38.5 GPa and a density of 3.81 g/cm³. Its acoustic impedance is 21.5 MRayl.", "The three waves' speeds in km/s are 5.39, 3.69 and 3.55 along a; 5.01, 3.69 and 3.69 along c. Over all directions they range from 2.49 to 6.02.", "Debye temperature: 373 K, from a mean speed of 3.51 km/s, which is over the single crystal's directions and weights the slowest waves most.", "Cahill's model gives 0.77 W/(m K) at 300 K for the conductivity that its lattice would have as a glass, which is roughly the least that it could have.", "Slack's formula gives 7.6 W/(m K) at 300 K, for 8 atoms in the primitive cell and a Grüneisen parameter of 1.59, which is only guessed from Poisson's ratio, 0.27. No scattering of phonons was calculated."]}, "run_times": {"this_calculation": ["revPBE relaxation in a fixed cell for the elastic constants, 4 runs (8 atoms, 5×5×5 k-mesh, 5 steps): 33 to 51 s each on 4 vCPUs (Intel Xeon), summing to 2.8 min."]}}